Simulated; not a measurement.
{"fragment": "HCl", "formula": "HCl", "covered_by": "Cl*, 14 in the cell, or 9.2 a nm²", "face": "TaSi₂(10-12)", "about": "Part of a network of reactions for the thermal atomic layer deposition of TaSi2 on itself. The slab was cut from the crystal at rev-vdW-DF2's lattice (a = 4.800, c = 6.586 Å), and is 7.6 Å thick, with its lowest 52% of atoms held and Si outermost. In rev-vdW-DF2 it had the lowest surface energy of 24 endings of 6 low-index faces that aren't polar, each in its smallest cell, at chemical potentials midway between those of the film's equilibria with its two neighbouring solids. In rev-vdW-DF2's tests of this slab with Cl, CO and an adatom, a finer k-mesh than the energies' moved an energy of adsorption by up to 0.009 eV (0.6%), a wider cell (where the site was the same) by 0.01 eV (0.7%), and more held layers by 0.06 eV (3.8%), where the percentages are of those energies' mean size.", "method": "Plane-wave PAW DFT in our DFT code. rev-vdW-DF2 made the structures and vibrations, from starts that learned potentials proposed, and r²SCAN+rVV10, optB88-vdW and RPBE are single points on those structures. optB88-vdW is close kin to rev-vdW-DF2, so their agreement shows little. RPBE has no dispersion, so it binds large fragments too weakly, to the slab and to each other. A star marks what is adsorbed. Energies are electronic, with no zero-point energy unless they say so. PET-MAD ran with D3 dispersion. The slab is Ta27Si60, with its lowest 45 atoms held, in a cell of 1.53 nm² by 25 Å, with a dipole correction. Its k-mesh is 2×2 shifted for structures and 3×3 shifted for energies, which are extrapolated from a Gaussian smearing of 0.2 eV. Each energy had a search for lower electronic states. rev-vdW-DF2's also tested for a magnet, and the other methods have spin only where it found one. In a bond or a structure the slab's atoms are marked (s) and the layer's (l), and z is from the slab's highest atom under the layer alone. Atoms count as bonded within 1.22 times the sum of their covalent radii plus 0.1 Å, and hollows of different stacking aren't told apart. Wavenumbers are with the slab held still, so by the reduced mass the stretch of a bond to one of its atoms is too low, by up to about half where that atom is much the lighter. The layer is held still too, so the stretch of a heavy atom's bond to one of its light atoms can be several times too low. The layer's copies are spectators, and whatever the equation names is added to them. Every structure has that same count, which stay whole on the slab but are arranged anew, and its energy is taken against the layer alone, as its own search arranged it, which needn't be the lowest way. What is added can squeeze the spectators into the rest of a small cell, which can cost more than on a wide face at this coverage. Only a metal atom that is added, bare or in a complex, may bond to spectators, and not if one of its ligands is their like. Any other bond to one counts as another species, and so as another step. Whether such a layer would form, or last at a process's temperature, isn't tested here.", "the_layer_alone_in_rev-vdW-DF2": {"copies_by_their_bonds": {"Cl to 1 Si and 1 Ta": 8, "Cl to 1 Si": 6}, "it_rebuilds_the_face": "It moves atoms of the slab by up to about 1.4 Å."}, "known_errors": ["Against 9 binding energies of H, O and small molecules on Ru, Rh and Ir, derived from measurements, the mean absolute error was 0.33 eV (29% of the mean size) in rev-vdW-DF2, 0.49 (43%) in r²SCAN+rVV10, 0.33 (29%) in optB88-vdW and 0.29 (25%) in RPBE. In rev-vdW-DF2, all of them were too strong. RPBE's error is mostly that of NH₃ and two alkanes, which it binds too weakly or not at all. In rev-vdW-DF2, 7 differences between them of over 0.2 eV (0.61 on average) were 25% off, and 100% had the right sign. So rev-vdW-DF2 missed our pass mark (0.2 eV and 25%, with differences under 50% off and 85% right in sign). Trends between faces are barely tested. No measured case had a halogen, a precursor or a large ligand, or was on Mo or a compound.", "That check is of clean faces. Among spectators only two values were checked, water's binding among O on Ru and CO's barrier to burning among O on Rh (with 0.44 of a layer, against the measured 0.5), and the mean absolute error was 0.18 eV (20% of the mean size) in rev-vdW-DF2, 0.33 (37%) in r²SCAN+rVV10, 0.18 (21%) in optB88-vdW and 0.27 (30%) in RPBE. These are too few for a pass.", "A lower arrangement may exist. A fragment that is no step's reactant has seldom had such a start.", "Of 161 random states and tops on covered faces, a search twice as long from another seed found one lower by over 0.1 eV for 29 (18%), by 1.12 eV at most, and only a higher one for 25. It found one for 1 of the 2 that had none.", "In 14 random cases with no spin in the narrower cells, VASP's r²SCAN+rVV10 gave the saddles' heights over their two ends within 0.008 eV of this program's on average (1.0% of their mean size), and 0.04 eV at worst."], "search": "The learned potential PET-MAD relaxed 118 starts, and then 96 changes to the lowest. Some were set aside, as it bonded to a spectator (4 starts); one of the slab's atoms left its site (4 starts); a spectator rose out of contact with the slab (3 starts); it broke up (2 starts). Another learned potential relaxed the lowest again. DFT relaxed 4 of the proposed structures.", "reaction": "HCl(g) → HCl*", "its_energy_eV": {"covered": {"rev-vdW-DF2": -0.21, "r²SCAN+rVV10": -0.22, "optB88-vdW": -0.26, "RPBE": 0.04, "range": "0.30 eV, 164% of their mean size (0.05 eV without RPBE)", "signs": "differ, but only by RPBE's"}, "clean": {"rev-vdW-DF2": -0.24, "r²SCAN+rVV10": -0.24, "optB88-vdW": -0.28, "RPBE": 0.01}}, "rise_from_the_clean_face_eV": {"rev-vdW-DF2": 0.03, "r²SCAN+rVV10": 0.02, "optB88-vdW": 0.01, "RPBE": 0.03, "range": "0.02 eV, of values near zero (0.02 eV without RPBE)", "signs": "too near zero to tell"}, "in_rev-vdW-DF2": {"bonded": "it lies clear of the slab", "bonded_on_the_clean_face": "no bond to the slab", "bonds_to_the_slab_Å": "none, and the nearest contact is 3.88 Å", "own_bonds_Å": {"Cl1–H2": 1.3}, "bader_charge_e": -0.01, "bader_charges_e": {"Cl1": -0.3, "H2": 0.29}, "work_function_eV": {"the_layer_alone": 5.46, "with_it": 5.62}, "wavenumbers_cm-1": "19 49 58 214 296 2723", "to_the_nearest_spectators_Å": ["H2–Cl(l) 2.43", "Cl1–Cl(l) 3.62", "Cl1–Cl(l) 3.73"], "structure_Å": "Cl1 0.00 0.00 3.38; H2 0.64 0.94 2.76; Cl(l) 2.12 2.48 1.61; Cl(l) 0.55 -0.95 -0.07; Cl(l) -2.48 -0.26 0.60"}, "doubts": ["Some of these results are doubtful; see the notes after them."], "notes_on_the_results": {"doubts": ["HCl*, with the layer, moves an atom of the slab by about 1.41 Å, so it doesn't simply lie on the face as that was cut.", "The layer itself may not last. In rev-vdW-DF2 a structure of it in which one of the slab's atoms left its site lay 0.32 eV lower, and was set aside."]}, "run_times": ["a search for a fragment's layers with the learned potential PET-MAD (108 atoms): 3,490 s on 16 vCPUs (AMD EPYC).", "anneals by molecular dynamics, and relaxations with a learned potential, and not DFT (101 atoms): 125 s on one shared H100.", "relaxations with a learned potential, and not DFT, 2 runs (101 to 103 atoms): 1 to 2 s each on one shared H100.", "rev-vdW-DF2 relaxation of a slab in our DFT code, 8 runs (101 to 103 atoms): 120 to 423 s each on 16 vCPUs (AMD EPYC, Intel Xeon).", "rev-vdW-DF2 single point on a slab in our DFT code, with a search for lower electronic states, 3 runs (101 to 103 atoms): 53 to 414 s each on 16 vCPUs (AMD EPYC).", "a search for a fragment's poses with the learned potential PET-MAD (89 atoms): 160 s on 16 vCPUs (AMD EPYC).", "a search for a fragment's poses among spectators with the learned potential PET-MAD (103 atoms): 873 s on 16 vCPUs (Intel Xeon).", "r²SCAN+rVV10 single point on a slab in our DFT code, with a search for lower electronic states, 2 runs (101 to 103 atoms): 215 to 291 s each on 16 vCPUs (AMD EPYC).", "optB88-vdW single point on a slab in our DFT code, with a search for lower electronic states, 2 runs (101 to 103 atoms): 69 to 100 s each on 16 vCPUs (AMD EPYC).", "RPBE single point on a slab in our DFT code, with a search for lower electronic states, 2 runs (101 to 103 atoms): 56 to 69 s each on 16 vCPUs (AMD EPYC).", "rev-vdW-DF2 force constants of an adsorbate by finite differences in our DFT code (103 atoms): 364 s on 16 vCPUs (AMD EPYC)."]}